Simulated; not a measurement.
{"formula": "WMoSe4", "space_group": "P-6m2", "property": "point defect", "of": {"defect": "W on Mo's site"}, "method": {"name": "DD-RSH-CAM supercell at one k-point, with the atoms held where r²SCAN+rVV10 left them after a search in PBEsol, and corrected for its size", "program": "VASP 6.6.1, with our DFT code for the band gap and the permittivities, and pydefect 0.10.1 for the correction", "known_error": "This sort of defect wasn't checked systematically, but donors' levels deeper than 0.1 eV were 0.4 eV from measured ones on average, and anion vacancies' 0.2 eV."}, "notes": ["Charges from +2 to −2 were calculated, in a supercell of 54 atoms whose images lie 9.9 Å apart. There, at one mean-value k-point, away from Γ, VASP relaxed 13 defect structures with PBEsol, and then, with r²SCAN+rVV10, the best at each charge that the defect held. A relaxation stops, often at its first step in the second functional, once it is predicted to gain under 4 meV more in the first or 8 meV in the second, and that gain is counted. One that runs out of steps may have up to 50 meV left. The size correction (after Kumagai and Oba) uses a static permittivity of 6.6 to 15.5 by axis.", "Where W has a partly filled d or f shell, its levels are less sure, since its structures and spins are r²SCAN's, and a hybrid too can misplace such a shell.", "An electron that might trap itself beside it wasn't sought. Only the nearest neighbours are listed, so longer bonds may be left out."], "caution": "The crystal's structure or ground state is in some doubt; see the notes after the results.", "structure": {"cell": {"a": 3.305, "c": 13.125}, "sites": [["W", "1a", 0, 0, 0], ["Mo", "1d", "1/3", "2/3", 0.5], ["Se", "2h", "1/3", "2/3", 0.1267], ["Se", "2i", "2/3", "1/3", 0.3737]], "relaxed_in": "r²SCAN+rVV10", "starting_structure": "a calculated one from the Open Quantum Materials Database"}, "values": {"host_band_gap_eV": 1.42, "stable_charges": [0], "transition_levels": []}, "ground_state": {"method": "r²SCAN+rVV10", "program": "our DFT code", "energy_above_hull_meV_per_atom": 3, "magnetic_order": "none"}, "notes_on_the_results": {"notes": ["VASP then ran DD-RSH-CAM on one of the defect's structures and on the perfect cell, with the atoms held. Those are the states that were stable in r²SCAN or might become so, and the hybrid hasn't tested any other charge. The valence-band top is the perfect cell's highest level, moved by r²SCAN's step from its k-point to the true top, and the gap of 1.4 eV is DD-RSH-CAM's by our DFT code. These values leave out spin–orbit coupling, which narrows the ground state's gap by 0.07 eV. DD-RSH-CAM's share of exact exchange falls from 100% at short range to 8% at long range, which is the inverse of the crystal's electronic permittivity, and is half way between at 0.4 Å. Where a band edge is made of d levels whose shell isn't full, DD-RSH-CAM's gap can be far too wide: by 1 to 3 eV in the monoxides from MnO to NiO (Liu et al., 2020, J. Phys.: Condens. Matter 32, 015502). In our tests it is 0.7 eV too wide in TiO₂, whose shell is empty, and in LiCoO₂, whose cobalt has no moment, it is 6.5 eV where HSE06 gives 4.2.", "The defect is neutral at every Fermi level, with no level found in the gap. No positive state was found to be stable in the gap. No negative state was found to be stable in the gap.", "Counting from the valence-band top, the study from r²SCAN+rVV10's energies, in HSE06's gap of 1.4 eV, has no level in the gap.", "At a charge of 0, it has 6 Se at 2.53 Å, where Mo had 6 Se at 2.53 Å.", "The remaining notes are on the crystal's structure and ground state.", "The crystal's relaxation began in space group Amm2 with 6 atoms in the primitive cell, and ended within 0.03 Å of the higher symmetry of space group P-6m2.", "At its size, the gap in r²SCAN+rVV10 is typically 20 to 40% too narrow, by our tests, and can be under half the real one."]}, "run_times": {"this_property": ["Our DFT code, r²SCAN DFPT permittivity and Born charges with their ground state (6 atoms, 200 k-points, further k-points of its own for the field's response): 37 s on 16 vCPUs (AMD EPYC).", "Our DFT code, RPA@r²SCAN dielectric matrix at one q-point with its ground state (6 atoms, 9 k-points, 1,114 empty bands, 150 eV screening cutoff): 19 s on 16 vCPUs (AMD EPYC).", "Our DFT code, DD-RSH-CAM single point (6 atoms, 128 k-points): 29 s on 16 vCPUs (AMD EPYC).", "Our DFT code, DD-RSH-CAM's screened stand-in single point with band energies (6 atoms, 128 k-points, bands at 4 k-points): 73 s on 16 vCPUs (AMD EPYC).", "Our DFT code, r²SCAN single point, 2 runs (6 atoms): 6 s (96 k-points) and 13 s (363 k-points) on 4 vCPUs (AMD EPYC).", "Our DFT code, r²SCAN single point with band energies, 4 runs (6 atoms): from 12 s (96 k-points, bands at 131 k-points) to 16 s (96 k-points, bands at 56 k-points) on 4 vCPUs (AMD EPYC), summing to 55 s.", "Our DFT code, HSE06 single point with band energies (6 atoms, 128 k-points, bands at 4 k-points): 72 s on 16 vCPUs (AMD EPYC).", "Our DFT code, r²SCAN DFPT Γ-point phonons, permittivity and Born charges with their ground state (6 atoms, 200 k-points, further k-points of its own for the field's response): 44 s on 16 vCPUs (AMD EPYC).", "pydefect, finite-size charge corrections, 12 runs: 2 to 3 s each on 4 vCPUs (Intel Xeon), summing to 28 s.", "Its runs, timed or not, include those on the perfect crystal, and the semilocal search for the defect's structures."]}}